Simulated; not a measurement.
{"formula": "FeSnOS", "space_group": "P4/nmm", "property": "Mössbauer parameters", "of": {"nucleus": "119Sn"}, "method": {"name": "r²SCAN", "program": "dft", "known_error": "In our tests its isomer shifts missed 27 measured ones by 0.12 mm/s on average, and its splittings were typically a quarter off, and too large for tin(II)."}, "notes": ["The parameters are for atoms at rest. Velocities are for the γ ray of 23.87 keV. The splitting has the sign of eQVzz, for the excited level's tabulated quadrupole moment Q of −132 mb (Stone, IAEA, INDC(NDS)-0833, 2021).", "The hyperfine field rests on the calculated magnetic order, leaves out its orbital and dipolar parts, and isn't given as a value. At Sb in Pd₂MnSb it was 15% too large (Phys. Rev. C 13, OSTI 7362589).", "The isomer shift is against CaSnO₃ or SnO₂, from the density at the nucleus by a straight line that is fitted to the measured shifts of 27 sites. How well it ranks similar crystals hasn't been tested.", "Spin–orbit coupling is left out, which can move the gradients at and beside Sn. In our tests it moved some heavy elements' by next to nothing, and Bi's in Bi₂Se₃ by over half.", "The gradients are those of the magnetic state, whose order, uneven filling of the orbitals or slight distortion can give a site a gradient or an asymmetry that the structure's symmetry forbids.", "The remaining notes are on the crystal's structure and ground state.", "Without a U, r²SCAN can turn an insulating sulfide or selenide with moments into a metal, as r²SCAN did GaV₄S₈ in our tests, though most such metals had no gap in HSE06 either.", "r²SCAN can give a metal moments that are too large, or that the real one lacks, and can choose the wrong order."], "caution": "The crystal's structure or ground state is in some doubt; see the notes after the results.", "structure": {"origin_choice": 2, "cell": {"a": 4.033, "c": 8.596}, "sites": [["Fe", "2c", 0.25, 0.25, 0.018], ["Sn", "2c", 0.25, 0.25, 0.6667], ["O", "2a", 0.75, 0.25, 0], ["S", "2c", 0.25, 0.25, 0.3537]], "relaxed_in": "r²SCAN", "starting_structure": "a calculated one from the Open Quantum Materials Database"}, "values": {"sites": {"Sn": {"isomer_shift_mm_per_s": 3.53, "quadrupole_splitting_mm_per_s": 1.02, "Vzz_1e21_V_per_m2": -12.3, "asymmetry": 0.01, "Vzz_axis": "along c (towards a neighbouring S)", "contact_hyperfine_field_T": null}}}, "ground_state": {"method": "r²SCAN", "program": "dft", "energy_above_hull_meV_per_atom": 189, "magnetic_order": "antiferromagnetic", "kind_of_order_is_decided_in_this_method": false}, "notes_on_the_results": {"notes": ["At Sn the calculation gives a contact hyperfine field of size 12.4 T.", "By Löwdin's projections, Sn's valence shell holds 1.84 s and 1.77 p electrons, of which the p orbital along the axis of Vzz holds 0.68 electrons, and the two across it 0.54 each on average. These counts move charge from anions to cations, so they compare only between sites with like neighbours, and to about 0.03 electron. In our tests an imbalance of under 0.2 electron followed the gradient poorly. In a few test crystals an s electron was worth about +3.6 mm/s of shift, and a p electron −0.4.", "The remaining notes are on the crystal's structure and ground state.", "The magnetic order is undecided, since the states that were compared may fill their orbitals differently.", "In its magnetic order, a distortion shifts atoms by up to 0.01 Å, which is averaged out in the structure that is given."]}, "run_times": {"this_property": ["r²SCAN single point with electric field gradients, 2 runs (32 atoms, spin-polarised): 93 s (96 k-points) and 2.1 min (200 k-points) on 16 vCPUs (AMD EPYC).", "r²SCAN single point (32 atoms, 144 k-points, spin-polarised): 2.1 min on 16 vCPUs (AMD EPYC).", "Together these used 93 vCPU-minutes."]}}